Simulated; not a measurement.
{"series": "Ions by the loss of Cl from MCl2(SH), in the gas", "what_changes": "the central atom, M", "about": "These values are gathered from the members' own records, and the series may have further members that aren't given here. A pair of members is compared in the methods that have both. The methods disagree on it if two put it in opposite orders, each by more than any stated margin, and it's otherwise too close to tell if one is within that margin. Signs are counted likewise. A percentage is null where the mean size is within the margin. Agreement between methods doesn't show that they're right.", "quantities": [{"quantity": "the threshold at 0 K of dissociative attachment, with the electron on what is lost, in eV", "methods_and_checks": ["A threshold is the least energy that an electron has to bring for the parts at rest, with no barrier or resonance calculated, and a negative one means that the step gives out energy. Single points in PySCF, in a triple-zeta basis with diffuse functions (quadruple zeta for CCSD(T)), on ωB97X-D3(BJ) structures, with a shared spin–orbit shift and, unless the value is vertical, zero-point energy. A member may never have been made. Each ion has the lowest form that any start reached. Other isomers weren't searched for, and may lie lower. Thresholds of attachment aren't checked against measurements."], "members": [{"member": "e⁻ + ScCl2(SH) → ScCl(SH) + Cl⁻", "ωB97M-V": 1.53, "PBE0-D3(BJ)": 1.63, "r²SCAN-D4": 1.71, "B2GP-PLYP-D3(BJ)": 1.75, "CCSD(T)": 1.8}, {"member": "e⁻ + YCl2(SH) → YCl(SH) + Cl⁻", "ωB97M-V": 1.83, "PBE0-D3(BJ)": 1.78, "r²SCAN-D4": 1.84, "B2GP-PLYP-D3(BJ)": 1.78, "CCSD(T)": 1.84}, {"member": "e⁻ + LaCl2(SH) → LaCl(SH) + Cl⁻", "ωB97M-V": 1.85, "PBE0-D3(BJ)": 1.74, "r²SCAN-D4": 1.73, "B2GP-PLYP-D3(BJ)": 1.75, "CCSD(T)": 1.78}, {"member": "e⁻ + AlCl2(SH) → AlCl(SH) + Cl⁻", "ωB97M-V": 1.45, "PBE0-D3(BJ)": 1.32, "r²SCAN-D4": 1.31, "B2GP-PLYP-D3(BJ)": 1.4, "CCSD(T)": 1.46}, {"member": "e⁻ + SiCl2(SH) → SiCl(SH) + Cl⁻", "ωB97M-V": -0.88, "PBE0-D3(BJ)": -0.55, "r²SCAN-D4": -0.48, "B2GP-PLYP-D3(BJ)": -0.69, "CCSD(T)": -0.77}, {"member": "e⁻ + PCl2(SH) → PCl(SH) + Cl⁻", "ωB97M-V": -0.29, "PBE0-D3(BJ)": -0.3, "r²SCAN-D4": -0.37, "B2GP-PLYP-D3(BJ)": -0.35, "CCSD(T)": -0.33}, {"member": "e⁻ + AsCl2(SH) → AsCl(SH) + Cl⁻", "ωB97M-V": -0.45, "PBE0-D3(BJ)": -0.38, "r²SCAN-D4": -0.43, "B2GP-PLYP-D3(BJ)": -0.42, "CCSD(T)": -0.43}, {"member": "e⁻ + SbCl2(SH) → SbCl(SH) + Cl⁻", "ωB97M-V": -0.25, "PBE0-D3(BJ)": -0.18, "r²SCAN-D4": -0.22, "B2GP-PLYP-D3(BJ)": -0.2, "CCSD(T)": -0.19}], "agreement": {"margin": 0.05, "all methods": {"on_each_member's_sign": {"agree": 8, "disagree": 0}, "on_each_pair's_order": {"agree": 23, "disagree": 0, "too_close_to_tell": 5}}, "PBE0-D3(BJ) against ωB97M-V": {"on_each_member's_sign": {"agree": 8, "disagree": 0}, "on_each_pair's_order": {"agree": 26, "disagree": 0, "too_close_to_tell": 2}, "mean_difference": 0.0337, "mean_absolute_difference_as_percent_of_the_mean_size": 10.2, "mean_absolute_difference_in_changes_between_members_as_percent_of_their_mean_size": 12.5}, "r²SCAN-D4 against ωB97M-V": {"on_each_member's_sign": {"agree": 8, "disagree": 0}, "on_each_pair's_order": {"agree": 24, "disagree": 0, "too_close_to_tell": 4}, "mean_difference": 0.0375, "mean_absolute_difference_as_percent_of_the_mean_size": 11.5, "mean_absolute_difference_in_changes_between_members_as_percent_of_their_mean_size": 14.9}, "B2GP-PLYP-D3(BJ) against ωB97M-V": {"on_each_member's_sign": {"agree": 8, "disagree": 0}, "on_each_pair's_order": {"agree": 24, "disagree": 0, "too_close_to_tell": 4}, "mean_difference": 0.0287, "mean_absolute_difference_as_percent_of_the_mean_size": 8.8, "mean_absolute_difference_in_changes_between_members_as_percent_of_their_mean_size": 10.3}, "CCSD(T) against ωB97M-V": {"on_each_member's_sign": {"agree": 8, "disagree": 0}, "on_each_pair's_order": {"agree": 24, "disagree": 0, "too_close_to_tell": 4}, "mean_difference": 0.0462, "mean_absolute_difference_as_percent_of_the_mean_size": 6.9, "mean_absolute_difference_in_changes_between_members_as_percent_of_their_mean_size": 8.7}}}, {"quantity": "the threshold at 0 K of dissociative ionisation, in eV", "methods_and_checks": ["A threshold is the least energy that an electron has to bring for the parts at rest, with no barrier or resonance calculated, and a negative one means that the step gives out energy. Single points in PySCF, in a triple-zeta basis with diffuse functions (quadruple zeta for CCSD(T)), on ωB97X-D3(BJ) structures, with a shared spin–orbit shift and, unless the value is vertical, zero-point energy. A member may never have been made. Each ion has the lowest form that any start reached. Other isomers weren't searched for, and may lie lower. The check that follows covers only the members that are marked as within it. On 16 measured thresholds of dissociative ionisation (of halomethanes, three hydrides and three carbonyls), ωB97M-V is off by a mean of 0.25 eV (2.1%), which passes the limit of 3% that was set beforehand, as do its trends."], "members": [{"member": "e⁻ + ScCl2(SH) → ScCl(SH)⁺ + Cl + 2 e⁻", "ωB97M-V": 12.07, "PBE0-D3(BJ)": 12.0, "r²SCAN-D4": 12.0, "B2GP-PLYP-D3(BJ)": 12.11, "CCSD(T)": 12.17}, {"member": "e⁻ + YCl2(SH) → YCl(SH)⁺ + Cl + 2 e⁻", "ωB97M-V": 11.76, "PBE0-D3(BJ)": 11.63, "r²SCAN-D4": 11.67, "B2GP-PLYP-D3(BJ)": 11.68, "CCSD(T)": 11.79}, {"member": "e⁻ + LaCl2(SH) → LaCl(SH)⁺ + Cl + 2 e⁻", "ωB97M-V": 11.12, "PBE0-D3(BJ)": 11.01, "r²SCAN-D4": 11.04, "B2GP-PLYP-D3(BJ)": 11.01, "CCSD(T)": 11.06}, {"member": "e⁻ + AlCl2(SH) → AlCl(SH)⁺ + Cl + 2 e⁻", "ωB97M-V": 12.41, "PBE0-D3(BJ)": 12.41, "r²SCAN-D4": 12.5, "B2GP-PLYP-D3(BJ)": 12.36, "CCSD(T)": 12.46}, {"member": "e⁻ + SiCl2(SH) → SiCl(SH)⁺ + Cl + 2 e⁻", "ωB97M-V": 11.8, "PBE0-D3(BJ)": 11.9, "r²SCAN-D4": 11.92, "B2GP-PLYP-D3(BJ)": 11.79, "CCSD(T)": 11.85}, {"member": "e⁻ + PCl2(SH) → PCl(SH)⁺ + Cl + 2 e⁻", "ωB97M-V": 11.14, "PBE0-D3(BJ)": 11.22, "r²SCAN-D4": 11.19, "B2GP-PLYP-D3(BJ)": 11.06, "CCSD(T)": 11.11}, {"member": "e⁻ + AsCl2(SH) → AsCl(SH)⁺ + Cl + 2 e⁻", "ωB97M-V": 11.08, "PBE0-D3(BJ)": 11.13, "r²SCAN-D4": 11.12, "B2GP-PLYP-D3(BJ)": 11.01, "CCSD(T)": 11.04}, {"member": "e⁻ + SbCl2(SH) → SbCl(SH)⁺ + Cl + 2 e⁻", "ωB97M-V": 11.13, "PBE0-D3(BJ)": 11.12, "r²SCAN-D4": 11.13, "B2GP-PLYP-D3(BJ)": 11.02, "CCSD(T)": 11.07}], "agreement": {"margin": 0.05, "all methods": {"on_each_member's_sign": {"agree": 8, "disagree": 0}, "on_each_pair's_order": {"agree": 21, "disagree": 0, "too_close_to_tell": 7}}, "PBE0-D3(BJ) against ωB97M-V": {"on_each_member's_sign": {"agree": 8, "disagree": 0}, "on_each_pair's_order": {"agree": 22, "disagree": 0, "too_close_to_tell": 6}, "mean_difference": -0.0112, "mean_absolute_difference_as_percent_of_the_mean_size": 0.6, "mean_absolute_difference_in_changes_between_members_as_percent_of_their_mean_size": 17.6}, "r²SCAN-D4 against ωB97M-V": {"on_each_member's_sign": {"agree": 8, "disagree": 0}, "on_each_pair's_order": {"agree": 22, "disagree": 0, "too_close_to_tell": 6}, "mean_difference": 0.0075, "mean_absolute_difference_as_percent_of_the_mean_size": 0.6, "mean_absolute_difference_in_changes_between_members_as_percent_of_their_mean_size": 16.3}, "B2GP-PLYP-D3(BJ) against ωB97M-V": {"on_each_member's_sign": {"agree": 8, "disagree": 0}, "on_each_pair's_order": {"agree": 21, "disagree": 0, "too_close_to_tell": 7}, "mean_difference": -0.0588, "mean_absolute_difference_as_percent_of_the_mean_size": 0.6, "mean_absolute_difference_in_changes_between_members_as_percent_of_their_mean_size": 9.9}, "CCSD(T) against ωB97M-V": {"on_each_member's_sign": {"agree": 8, "disagree": 0}, "on_each_pair's_order": {"agree": 22, "disagree": 0, "too_close_to_tell": 6}, "mean_difference": 0.005, "mean_absolute_difference_as_percent_of_the_mean_size": 0.5, "mean_absolute_difference_in_changes_between_members_as_percent_of_their_mean_size": 12.0}}}, {"quantity": "the threshold at 0 K of dissociative attachment, with the electron on what remains, in eV", "methods_and_checks": ["A threshold is the least energy that an electron has to bring for the parts at rest, with no barrier or resonance calculated, and a negative one means that the step gives out energy. Single points in PySCF, in a triple-zeta basis with diffuse functions (quadruple zeta for CCSD(T)), on ωB97X-D3(BJ) structures, with a shared spin–orbit shift and, unless the value is vertical, zero-point energy. A member may never have been made. Each ion has the lowest form that any start reached. Other isomers weren't searched for, and may lie lower. Thresholds of attachment aren't checked against measurements."], "members": [{"member": "e⁻ + ScCl2(SH) → ScCl(SH)⁻ + Cl", "ωB97M-V": 3.64, "PBE0-D3(BJ)": 3.8, "r²SCAN-D4": 3.95, "B2GP-PLYP-D3(BJ)": 3.78, "CCSD(T)": 3.71}, {"member": "e⁻ + YCl2(SH) → YCl(SH)⁻ + Cl", "ωB97M-V": 3.87, "PBE0-D3(BJ)": 3.94, "r²SCAN-D4": 4.18, "B2GP-PLYP-D3(BJ)": 3.8, "CCSD(T)": 3.72}, {"member": "e⁻ + LaCl2(SH) → LaCl(SH)⁻ + Cl", "ωB97M-V": 4.14, "PBE0-D3(BJ)": 4.06, "r²SCAN-D4": 4.11, "B2GP-PLYP-D3(BJ)": 3.99, "CCSD(T)": 3.86}, {"member": "e⁻ + AlCl2(SH) → AlCl(SH)⁻ + Cl", "ωB97M-V": 2.82, "PBE0-D3(BJ)": 2.81, "r²SCAN-D4": 2.97, "B2GP-PLYP-D3(BJ)": 2.85, "CCSD(T)": 2.82}, {"member": "e⁻ + SiCl2(SH) → SiCl(SH)⁻ + Cl", "ωB97M-V": 1.85, "PBE0-D3(BJ)": 1.9, "r²SCAN-D4": 1.98, "B2GP-PLYP-D3(BJ)": 1.88, "CCSD(T)": 1.8}, {"member": "e⁻ + PCl2(SH) → PCl(SH)⁻ + Cl", "ωB97M-V": 1.54, "PBE0-D3(BJ)": 1.56, "r²SCAN-D4": 1.57, "B2GP-PLYP-D3(BJ)": 1.48, "CCSD(T)": 1.43}, {"member": "e⁻ + AsCl2(SH) → AsCl(SH)⁻ + Cl", "ωB97M-V": 1.3, "PBE0-D3(BJ)": 1.38, "r²SCAN-D4": 1.41, "B2GP-PLYP-D3(BJ)": 1.31, "CCSD(T)": 1.24}, {"member": "e⁻ + SbCl2(SH) → SbCl(SH)⁻ + Cl", "ωB97M-V": 1.43, "PBE0-D3(BJ)": 1.51, "r²SCAN-D4": 1.57, "B2GP-PLYP-D3(BJ)": 1.46, "CCSD(T)": 1.41}], "agreement": {"margin": 0.05, "all methods": {"on_each_member's_sign": {"agree": 8, "disagree": 0}, "on_each_pair's_order": {"agree": 25, "disagree": 1, "too_close_to_tell": 2}}, "PBE0-D3(BJ) against ωB97M-V": {"on_each_member's_sign": {"agree": 8, "disagree": 0}, "on_each_pair's_order": {"agree": 27, "disagree": 0, "too_close_to_tell": 1}, "mean_difference": 0.0462, "mean_absolute_difference_as_percent_of_the_mean_size": 2.7, "mean_absolute_difference_in_changes_between_members_as_percent_of_their_mean_size": 5.9}, "r²SCAN-D4 against ωB97M-V": {"on_each_member's_sign": {"agree": 8, "disagree": 0}, "on_each_pair's_order": {"agree": 26, "disagree": 1, "too_close_to_tell": 1}, "mean_difference": 0.144, "mean_absolute_difference_as_percent_of_the_mean_size": 5.9, "mean_absolute_difference_in_changes_between_members_as_percent_of_their_mean_size": 9.9}, "B2GP-PLYP-D3(BJ) against ωB97M-V": {"on_each_member's_sign": {"agree": 8, "disagree": 0}, "on_each_pair's_order": {"agree": 26, "disagree": 0, "too_close_to_tell": 2}, "mean_difference": -0.005, "mean_absolute_difference_as_percent_of_the_mean_size": 2.5, "mean_absolute_difference_in_changes_between_members_as_percent_of_their_mean_size": 7.2}, "CCSD(T) against ωB97M-V": {"on_each_member's_sign": {"agree": 8, "disagree": 0}, "on_each_pair's_order": {"agree": 26, "disagree": 0, "too_close_to_tell": 2}, "mean_difference": -0.075, "mean_absolute_difference_as_percent_of_the_mean_size": 3.6, "mean_absolute_difference_in_changes_between_members_as_percent_of_their_mean_size": 8.8}}}]}